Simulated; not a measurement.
{"formula": "TaMo4Se10", "space_group": "P1", "property": "electric field gradients and quadrupole couplings", "method": {"name": "r²SCAN+rVV10", "program": "dft", "known_error": "In our tests on 74 crystals, 83 quadrupole couplings of various elements lay typically 10% from the measured ones, and within 25% four times in five, though small ones can be far off."}, "notes": ["The gradients are for atoms at rest. Vzz is the tensor's principal value of largest size. A coupling is the size of eQVzz/h, for the isotope's tabulated quadrupole moment Q (Stone, IAEA, INDC(NDS)-0833, 2021). A site's number counts its element's sites in the structure's order.", "Spin–orbit coupling is left out, which can move the gradients at and beside Ta. In our tests it moved some heavy elements' by next to nothing, and Bi's in Bi₂Se₃ by over half."], "values": {"sites": {"Ta": {"Vzz_1e21_V_per_m2": -17.5, "asymmetry": 0.06, "isotope": "181Ta", "quadrupole_coupling_size_MHz": 1341, "highest_NQR_line_MHz": 287}, "Mo1": {"Vzz_1e21_V_per_m2": -6.75, "asymmetry": 0.32, "Vzz_axis": "at 49° to its shortest bond (to Se)", "isotope": "95Mo", "quadrupole_coupling_size_MHz": 3.59, "highest_NQR_line_MHz": 1.06}, "Mo2": {"Vzz_1e21_V_per_m2": -6.37, "asymmetry": 0.3, "Vzz_axis": "at 49° to its shortest bond (to Se)", "isotope": "95Mo", "quadrupole_coupling_size_MHz": 3.39, "highest_NQR_line_MHz": 0.999}, "Mo3": {"Vzz_1e21_V_per_m2": -6.45, "asymmetry": 0.27, "Vzz_axis": "at 49° to its shortest bond (to Se)", "isotope": "95Mo", "quadrupole_coupling_size_MHz": 3.43, "highest_NQR_line_MHz": 1.01}, "Mo4": {"Vzz_1e21_V_per_m2": -6.74, "asymmetry": 0.32, "Vzz_axis": "at 49° to its shortest bond (to Se)", "isotope": "95Mo", "quadrupole_coupling_size_MHz": 3.58, "highest_NQR_line_MHz": 1.05}, "Se1": {"Vzz_1e21_V_per_m2": -8.95, "asymmetry": 0.13}, "Se2": {"Vzz_1e21_V_per_m2": -9.52, "asymmetry": 0.12}, "Se3": {"Vzz_1e21_V_per_m2": -10.5, "asymmetry": 0.69}, "Se4": {"Vzz_1e21_V_per_m2": -10.8, "asymmetry": 0.67}, "Se5": {"Vzz_1e21_V_per_m2": -9.14, "asymmetry": 0.12}, "Se6": {"Vzz_1e21_V_per_m2": -9.5, "asymmetry": 0.12}, "Se7": {"Vzz_1e21_V_per_m2": -9.71, "asymmetry": 0.7}, "Se8": {"Vzz_1e21_V_per_m2": -10.4, "asymmetry": 0.66}, "Se9": {"Vzz_1e21_V_per_m2": -9.81, "asymmetry": 0.69}, "Se10": {"Vzz_1e21_V_per_m2": -10.1, "asymmetry": 0.68}}}, "structure": {"cell": {"a": 5.797, "b": 6.688, "c": 8.858, "alpha": 100.91, "beta": 109.1, "gamma": 98.3}, "sites": [["Ta", "1a", 0, 0, 0], ["Mo", "1a", 0.1983, -0.0003, 0.4033], ["Mo", "1a", 0.397, 0, 0.7975], ["Mo", "1a", 0.5999, -0.0003, 0.2025], ["Mo", "1a", 0.795, -0.0001, 0.5968], ["Se", "1a", 0.0612, 0.7436, 0.5495], ["Se", "1a", 0.1979, 0.2559, 0.6517], ["Se", "1a", 0.2688, 0.7418, 0.9485], ["Se", "1a", 0.4061, 0.2575, 0.0517], ["Se", "1a", 0.4607, 0.7434, 0.3481], ["Se", "1a", 0.5973, 0.2557, 0.4505], ["Se", "1a", 0.6592, 0.742, 0.7449], ["Se", "1a", 0.7969, 0.2576, 0.8481], ["Se", "1a", 0.8634, 0.7419, 0.152], ["Se", "1a", 1.0006, 0.2575, 0.2552]], "relaxed_in": "r²SCAN+rVV10", "starting_structure": "a guess, made by putting other elements into another crystal's structure, and relaxing or resizing it with learned potentials"}, "ground_state": {"method": "r²SCAN+rVV10", "program": "dft", "energy_above_hull_meV_per_atom": 6, "magnetic_order": "none"}, "notes_on_the_results": {"notes": ["By Löwdin's projections, Mo1's d orbitals hold 5.23 electrons, and dxy + dx²−y² − (dxz + dyz)/2 − dz² is +0.01, with z along the axis of Vzz; Mo3's d orbitals hold 5.22 electrons, and dxy + dx²−y² − (dxz + dyz)/2 − dz² is +0.03, with z along the axis of Vzz; Mo4's d orbitals hold 5.23 electrons, and dxy + dx²−y² − (dxz + dyz)/2 − dz² is +0.01, with z along the axis of Vzz. These counts move charge from anions to cations, so they compare only between sites with like neighbours, and to about 0.03 electron. A positive imbalance makes Vzz more positive, but uneven p orbitals, which aren't counted, often outweigh it.", "At Ta, Se1, Se2, Se3, Se4, Se5, Se6, Se7, Se8, Se9 and Se10, a coarser mesh of k-points may change the gradient by up to a quarter, or by 0.04 × 10²¹ V/m² where it is small.", "The remaining notes are on the crystal's structure and ground state.", "The ground state's Fermi level lies about 0.6 eV below a gap of about 0.8 eV, with 1 hole between them for every 15 atoms."]}, "run_times": {"this_property": ["r²SCAN+rVV10 single point with electric field gradients, 2 runs (15 atoms): 46 s (300 k-points) and 82 s (624 k-points) on 16 vCPUs (AMD EPYC).", "r²SCAN+rVV10 single point (15 atoms, 300 k-points): 83 s on 16 vCPUs (AMD EPYC).", "Together these used 56 vCPU-minutes."]}}